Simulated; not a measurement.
{"formula": "ThInH", "space_group": "Cmcm", "property": "orbital make-up of the electronic states", "method": {"name": "r²SCAN, with Löwdin's projections of the states", "program": "our DFT code", "known_error": "In our tests on 61 crystals, our DFT code and VASP agreed within 0.05 eV on a centre and 1 point on a share nine times in ten, but another choice of orbitals often changes a share by 10 to 60% of itself, and typically moves a centre by 0.1 eV, or by 0.3 for an early metal's d and 0.7 for a metal's p."}, "notes": ["Our DFT code projects the states on free atoms' orbitals, made orthogonal by Löwdin's method, and our own script averages over energy, so counts and shares are approximate.", "A shell's centre is the mean energy of the middle 80% of its filled states, over all its element's atoms, and its marks are the means around their 10% and 90% points. Its count includes its share of the bonds, so a formally empty shell has one too.", "Energies are from the Fermi level, and states are counted down to −12 eV, or −17 for Th 6d, In 5s and In 5p. A shell may have gaps between its marks, so its centre is a mean and needn't be a level. Weight in a distant band can pull a mark far out, and the centre too.", "Densities of states are of both spins, and are converged to about 5%, except beside narrow peaks and in dips. Those at the Fermi level are averaged over about 0.1 eV, so beside a steep edge they take in its tail.", "The rest of the states lies in shells that aren't named, such as most elements' outer s, or in no orbital, as between the atoms. Most metals' empty p shells aren't projected on, so their neighbours' counts and shares take in part of that weight.", "The d shell of Th is wide enough to take in part of the neighbours' states, so its weight in the filled states and at the Fermi level can be too high.", "The f shell of Th is empty in the free atom, so its count is mixed in from other states, and its weight in the filled states and at the Fermi level depends much on the projection.", "These states are calculated without spin–orbit coupling, which would split In 5p, Th 5f and Th 6d."], "values": {"filled_shells": {"Th 6d": {"electrons_per_atom": 2.7, "centre_eV": -2.8, "lower_mark_eV": -6.0, "upper_mark_eV": -0.6}, "Th 5f": {"electrons_per_atom": 0.5, "centre_eV": -1.82, "lower_mark_eV": -5.2, "upper_mark_eV": -0.3}, "In 5s": {"electrons_per_atom": 1.0, "centre_eV": -6.02, "lower_mark_eV": -7.9, "upper_mark_eV": -3.5}, "In 5p": {"electrons_per_atom": 2.1, "centre_eV": -2.3, "lower_mark_eV": -6.2, "upper_mark_eV": -0.9}, "H 1s": {"electrons_per_atom": 1.0, "centre_eV": -5.29, "lower_mark_eV": -6.3, "upper_mark_eV": -3.2}}, "states_at_the_fermi_level_per_eV_per_atom": 0.3, "mean_states_per_eV_per_atom_in_ranges_from_the_fermi_level": {"−1.5 to 0 eV": 0.46, "−0.3 to 0 eV": 0.23, "0 to 0.3 eV": 0.36, "0 to 1.5 eV": 0.97}, "shares_at_the_fermi_level_percent": {"Th 6d": 58, "Th 5f": 23, "In 5p": 12, "In 5s": 2, "H 1s": 1, "the rest": 4}, "states_at_the_fermi_level_per_eV_per_atom_of_its_element": {"Th 6d": 0.52, "Th 5f": 0.2, "In 5s": 0.014, "In 5p": 0.11, "H 1s": 0.012}}, "structure": {"cell": {"a": 4.372, "b": 12.276, "c": 4.455}, "sites": [["Th", "4c", 0, 0.1579, 0.25], ["In", "4c", 0, 0.431, 0.25], ["H", "4c", 0, 0.7466, 0.25]], "relaxed_in": "r²SCAN", "starting_structure": "a calculated one from the Alexandria database"}, "ground_state": {"method": "r²SCAN", "program": "our DFT code", "energy_above_hull_meV_per_atom": 0, "magnetic_order": "none"}, "notes_on_the_results": {"notes": ["Within 1.5 eV of the Fermi level the density of states, per eV and atom and averaged over about 0.1 eV, is highest (1.79) at the upper end of that range. Within 1.5 eV of the Fermi level it is lowest (0.21) at −0.25 eV."]}, "run_times": {"this_property": ["Our DFT code, r²SCAN single point with density of states (6 atoms, 648 k-points, 3,840-point k-mesh for the density of states): 10 s on 16 vCPUs (AMD EPYC)."]}}